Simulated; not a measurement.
{"formula": "Pb6(Te2O6)(TeO3)2Br4", "space_group": "C2/m", "property": "relaxed structure and formation energy", "method": {"name": "r²SCAN", "program": "dft", "known_error": "On oxides and halides in our tests, it missed measured formation enthalpies by 0.07 eV per atom and volumes by 1% on average. Its competing phases and elements may have used any of our builds. Put on one zero, their energies agreed within 0.13 meV per atom in nine of ten, but about one magnetic run in fifty ended in another state."}, "notes": ["A learned potential took the relaxation's first steps, and DFT finished it. No distortion of lower symmetry was looked for, except any that an order of spins or orbitals brings, so the crystal may be unstable against one.", "The values with spin–orbit coupling rest on a further run, with no atom moved. All the others leave it out. In our tests on four compounds of Pb, formation energies lay 0.12 eV per atom below measured enthalpies on average without the coupling, and 0.03 below with it.", "The hull is built from a list of measured and predicted phases of these elements, in the same method. Most of those were relaxed by a learned potential and then loosely by DFT, which in a few left the potential's cell as it was.", "Without spin–orbit coupling, which lowers free atoms of Tl, Pb, Bi and Po, the cohesive energy is too high.", "A label such as Pb1 counts that element's sites, in the structure's order.", "The formation energy is relative to fcc Pb, trigonal Te, solid Br₂ and O₂ molecules.", "Our list of phases has no other structure of this formula, so none was compared.", "The gap in r²SCAN is typically 20 to 30% too narrow, by our tests.", "With spin–orbit coupling a gap in r²SCAN is usually too narrow, so it needn't be nearer the real one than the gap without."], "structure": {"cell": {"a": 17.074, "b": 5.701, "c": 11.133, "beta": 105.06}, "sites": [["Pb", "4i", 0.0253, 0, 0.2002], ["Pb", "4i", 0.2572, 0, 0.208], ["Pb", "4i", 0.3349, 0, 0.6112], ["Te", "4i", 0.1307, 0, 0.5823], ["Te", "4i", 0.3996, 0, 0.9484], ["Br", "4i", 0.182, 0, 0.8989], ["Br", "4i", 0.461, 0, 0.3074], ["O", "4g", 0, 0.287, 0], ["O", "4i", 0.1158, 0, 0.4102], ["O", "8j", 0.1313, 0.2688, 0.184], ["O", "8j", 0.2105, 0.2375, 0.6131]], "relaxed_in": "r²SCAN", "before_relaxation": {"source": "a measured one from the Crystallography Open Database", "space_group": "C2/m", "cell": {"a": 16.915, "b": 5.681, "c": 11.062, "beta": 104.05}, "sites": [["Pb", "4i", 0.0262, 0, 0.1979], ["Pb", "4i", 0.2616, 0, 0.2103], ["Pb", "4i", 0.3363, 0, 0.6068], ["Te", "4i", 0.1298, 0, 0.5853], ["Te", "4i", 0.3949, 0, 0.9524], ["Br", "4i", 0.1814, 0, 0.9007], ["Br", "4i", 0.4603, 0, 0.3103], ["O", "4g", 0, 0.294, 0], ["O", "4i", 0.1116, 0, 0.4113], ["O", "8j", 0.1315, 0.263, 0.184], ["O", "8j", 0.2091, 0.238, 0.6123]]}}, "values": {"formation_energy_eV_per_atom": -1.23, "energy_above_hull_meV_per_atom": 0, "cohesive_energy_eV_per_atom": 3.75, "band_gap_eV": 3.03, "gap_is_direct": false, "least_direct_gap_eV": 3.04, "density_g_per_cm3": 7.19, "volume_Å3_per_atom": 20.12, "magnetic_order": "none", "formation_energy_with_spin_orbit_eV_per_atom": -1.145, "band_gap_with_spin_orbit_eV": 2.84, "least_direct_gap_with_spin_orbit_eV": 2.85, "dimensions_of_bonding": 3, "is_polar": false, "nearest_neighbours_Å": {"Te–O": 1.87, "Pb–O": 2.41, "Pb–Br": 3.35}, "neighbours": {"Pb1": "5 O (2 at 2.41, 1 at 2.44 and 2 at 2.71 Å) and 3 Br (2 at 3.38 and 1 at 3.42 Å)", "Pb2": "4 O (2 at 2.44 and 2 at 2.60 Å) and 4 Br (1 at 3.35, 2 at 3.36 and 1 at 3.37 Å) [PbO₄Br₄ square antiprism]", "Pb3": "8 O at 2.52 to 3.00 Å and 1 Br at 3.36 Å", "Te1": "3 O (1 at 1.87 and 2 at 1.89 Å) [TeO₃ trigonal pyramid]", "Te2": "4 O (2 at 1.94 and 2 at 2.06 Å)", "Br1 and Br2": "4 Pb at 3.35 to 3.42 Å", "O1": "2 Te at 2.06 Å (108° apart) and 2 Pb at 2.71 Å", "O2": "1 Te at 1.87 Å and 3 Pb (1 at 2.44 and 2 at 3.00 Å)", "O3": "1 Te at 1.94 Å and 3 Pb (1 at 2.41, 1 at 2.57 and 1 at 2.60 Å)", "O4": "1 Te at 1.89 Å and 3 Pb (1 at 2.44, 1 at 2.52 and 1 at 2.84 Å)"}, "shortest_distances_of_other_pairs_Å": {"Pb–Te": 3.42, "Pb–Pb": 3.94}, "lowest_mixture_of_other_formulas": [{"formula": "Pb3TeO4Br2", "space_group": "Amm2", "share_of_atoms": 0.769, "formation_energy_eV_per_atom": -1.262, "structure_is_from": "the Materials Project"}, {"formula": "TeO2", "space_group": "P4_32_12", "share_of_atoms": 0.231, "formation_energy_eV_per_atom": -1.056, "structure_is_from": "the Materials Project"}], "energy_above_that_mixture_meV_per_atom": -16}, "measured": ["Measured at an unlisted temperature: a = 16.915 Å, b = 5.681 Å, c = 11.062 Å and β = 104.05° (Weil and Stöger, Acta Crystallographica E, 2010; COD 2224850). The relaxed volume is 1.5% larger. In the measured cell, the relaxed fractional coordinates put every atom within 0.10 Å of its measured place.", "Measured on Pb3(TeO3)2Br2 (monoclinic): density 7.295 g/cm³ (single crystal, calculated from X-ray cell).", "Measured: volume 19.83 Å³/atom (296 K, diffraction)."], "notes_on_the_results": {"notes": ["Through its 3 Br and 5 O, Pb1 shares faces with 2 Pb, edges with 4 Pb and 2 Te, and corners with 3 Pb and 3 Te. Through its 4 Br and 4 O, Pb2 shares edges with 8 Pb, and corners with 4 Pb and 4 Te. Through its 1 Br and 8 O, Pb3 shares faces with 2 Pb, edges with 5 Pb and 4 Te, and corners with 3 Pb. Through its 3 O, Te1 shares edges with 3 Pb, and corners with 3 Pb. Through its 4 O, Te2 shares edges with 3 Pb and 1 Te, and corners with 4 Pb.", "The relaxed crystal is itself among the listed phases, one from the Materials Project, and the Materials Project or the COD lists a sample in its space group.", "No moments survive from a start with parallel spins.", "The band gap is indirect, from a point near k = (0.06, 0, 0.27) to the zone-boundary point k = (0, 0, 0.5). At their nearest, the two edges' k-points lie 0.13 Å⁻¹ apart. The least direct gap lies at the zone-boundary point k = (0, 0, 0.5). Here k is in the reciprocal axes of the conventional cell."]}, "run_times": {"relaxation_and_ground_state": ["r²SCAN single point (26 atoms, 25 k-points, spin-polarised): 11 s on 16 vCPUs (AMD EPYC).", "r²SCAN single point (26 atoms, 16 k-points): 17 s on 4 vCPUs (AMD EPYC).", "r²SCAN relaxation, 2 runs (26 atoms): 17 s (25 k-points, 8 steps) and 20 s (100 k-points, 2 steps) on 16 vCPUs (AMD EPYC).", "r²SCAN single point with band energies, 3 runs (26 atoms, 25 k-points): from 8 s (bands at 10 k-points) to 22 s (bands at 64 k-points) on 16 vCPUs (AMD EPYC), summing to 50 s.", "r²SCAN+SOC single point with band energies, 2 runs (26 atoms, 16 k-points): 29 s (bands at 11 k-points) and 29 s (with a search for the band edges over many further k-points) on 16 vCPUs (AMD EPYC).", "Together these used 43 vCPU-minutes."]}}